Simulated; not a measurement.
{"formula": "TiGe2O6", "space_group": "C2/c", "property": "point defect", "of": {"defect": "Sm on Ti's site"}, "method": {"name": "r²SCAN supercell at one k-point, searched from several starting structures in PBEsol, corrected for its size, and set against HSE06's band edges, with the 4f electrons of Sm held in the core, as many as Sm³⁺ has", "program": "VASP 6.6.1, with our DFT code for the band edges and the permittivity, and pydefect 0.10.1 for the correction", "known_error": "This sort of defect wasn't checked systematically, but donors' levels deeper than 0.1 eV were 0.4 eV from measured ones on average, and anion vacancies' 0.6 eV; any level at which the 4f shell of Sm gains or loses an electron is missing, and so is any charge that needs one; formation energies were 0.5 eV off for Schottky and Frenkel pairs, nearly all in halides, and a like calculation of neutral oxygen vacancies was 0.8 eV off."}, "notes": ["Charges from +1 to −1 were calculated, in a supercell of 72 atoms whose images lie 10.0 Å apart. There, at one mean-value k-point, away from Γ, VASP relaxed ten defect structures with PBEsol, and then, with r²SCAN, the best at each charge that the defect held. A relaxation stops, often at its first step in the second functional, once it is predicted to gain under 4 meV more in the first or 8 meV in the second, and that gain is counted. One that runs out of steps may have up to 50 meV left. The size correction (after Kumagai and Oba) uses a static permittivity of 9.3 to 13.0 by axis.", "Only the nearest neighbours are listed, so longer bonds may be left out.", "The remaining notes are on the crystal's structure and ground state.", "In a wide-gap oxide of Ti, V, Nb, Ta, Mo or W, the gap in r²SCAN is typically 0 to 15% below the measured edge of absorption, by our tests."], "caution": "Some of these results are doubtful; see the notes after them.", "values": {"stable_charges": null, "transition_levels": null, "formation_energy_with_fermi_level_at_valence_band_top_eV": null, "formation_energy_with_fermi_level_in_mid_gap_eV": null}, "structure": {"cell": {"a": 9.968, "b": 8.89, "c": 5.554, "beta": 109.84}, "sites": [["Ti", "4e", 0, 0.1019, 0.25], ["Ge", "8f", 0.2049, 0.4139, 0.2571], ["O", "8f", 0.1075, 0.0681, 0.6252], ["O", "8f", 0.1346, 0.4768, 0.9442], ["O", "8f", 0.1418, 0.23, 0.2448]], "relaxed_in": "r²SCAN", "starting_structure": "a calculated one from the Alexandria database"}, "ground_state": {"method": "r²SCAN", "program": "our DFT code", "energy_above_hull_meV_per_atom": 51, "magnetic_order": "none"}, "notes_on_the_results": {"notes": ["The band edges are HSE06's, by our DFT code, 5.1 eV apart. Aligned by the mean electrostatic potential, HSE06's valence-band top lies 0.80 eV below r²SCAN's, and its conduction-band bottom 0.53 eV above r²SCAN's, whose gap is 3.80 eV with the supercell's settings. Unless it is said below, a deep level stays put while those edges move, so its depth changes by that edge's shift.", "The defect's levels aren't settled, since at a charge of +1 the whole cell rearranged. Started from the same rearrangement, the perfect supercell gains nothing that matters in PBEsol, so the rearrangement is the defect's own, and reaches too far for this cell.", "The study goes on without counting those runs of the defect, so none of the numbers below is settled. As the Fermi level rises through the gap, the defect's charge goes from 0 to −1. (0/−1) lies 1.60 eV above the valence-band top and 3.52 eV below the conduction-band bottom: its hole traps itself on a pair of O that were 2.72 Å apart. That comes from the closed shell's own orbital, counted from the band edge, which avoids the self-interaction that spreads such a carrier. This level moves with that edge, so HSE06's shift is no part of its depth. A missing state could only deepen the acceptor level.", "At a charge of −1, it has 6 O at 2.17 to 2.37 Å, where Ti had 6 O at 1.82 to 2.10 Å, and one O atom has moved 0.9 Å off its site. At a charge of 0 the defect has the trapped hole. It is shared by two O, which close from 2.72 to 2.33 Å and hold 56% and 30% of its orbital. Another bond of 2.36 Å, between one Ge and one O, shortens by 0.37 Å.", "Formation energy, not settled: 1.83 eV with the Fermi level in mid-gap (2.79 eV at the valence-band top and −0.73 eV at the conduction-band bottom), under the conditions of growth that favour the defect most, with chemical potentials, counted from the elements at 0 K, of −8.38 eV for Sm and −7.78 eV for Ti, in equilibrium with O₂ gas at 1000 K and 1 bar, solid TiO₂ from the Materials Project and solid Sm₂Ti₄O₁₁ (structure by analogy). Where the energy is below zero, the defect would form until it had moved the Fermi level. These energies put the crystal 51 meV per atom above its competing phases of other formulas, so it is taken as level with them, which narrows the chemical potentials' range or fixes them.", "At a charge of 0 the defect can capture an electron from the conduction-band bottom, which frees 3.52 eV. Its luminescence isn't settled, since its levels aren't, so these numbers are only for information. The atoms then move, by 7.7 amu^½ Å in mass-weighted distance, and give 1.52 eV to phonons, so the emission peaks at 2.00 eV. Of that relaxation, 0.36 eV is the correction for the cell's size, mostly for the ions' polarisation beyond it. The motion and its forces are only those within the cell. By the forces that set off that motion, the phonons' mean energy is 58 meV, and so the Huang–Rhys factor is 26. That makes the band 0.70 eV wide at half its height in the cold, and 0.78 eV at 300 K. The two states' parabolas cross 0.66 eV up, which is the classical barrier to capture without light. Any error in HSE06's gap passes into these energies.", "At a charge of +1 at least one starting structure didn't settle, or rearranged the whole cell, and is left out. The 4f electrons of Sm are held in the core, so any band edge, level or trapping that they would bring is left out.", "These further numbers aren't settled. A state at a charge of +1 isn't counted, since the whole cell rearranged. If it is counted, then by r²SCAN's own states, at +1, 0 and −1, without the trapped one, (+1/0) lies 0.76 eV above the valence-band top."]}, "run_times": {"this_property": ["Our DFT code, r²SCAN single point (18 atoms, 36 k-points): 8 s on 4 vCPUs (AMD EPYC).", "Our DFT code, HSE06 single point with band energies (18 atoms, 30 k-points, bands at 3 k-points): 69 s on 16 vCPUs (AMD EPYC).", "Our DFT code, r²SCAN single point with band energies (18 atoms, 90 k-points, bands at 4 k-points): 14 s on 4 vCPUs (AMD EPYC).", "Our DFT code, r²SCAN DFPT Γ-point phonons, permittivity and Born charges with their ground state (18 atoms, 36 k-points, further k-points of its own for the field's response): 34 s on 16 vCPUs (AMD EPYC).", "pydefect, finite-size charge corrections, 23 runs: 2 to 4 s each on 4 vCPUs (AMD EPYC), summing to 55 s.", "Its runs, timed or not, include those on the perfect crystal, and any on an element, but not those behind its hull of competing phases."]}}